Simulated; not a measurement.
{"formula": "NaAg2AcCl6", "space_group": "R3", "property": "spin–orbit splittings at the band edges", "method": {"name": "r²SCAN with spin–orbit coupling", "program": "dft", "known_error": "In our tests on 11 semiconductors with no atom heavier than tellurium, r²SCAN's split-off energies were typically 5% under the measured ones (in Carrier and Wei, arXiv:cond-mat/0403409), while its gaps are usually too narrow, and its spin splittings have had only one test against measurement (Sakano et al., arXiv:1205.3005)."}, "notes": ["The bands, and so the gap, were made self-consistent with spin–orbit coupling, with no atom moved.", "The remaining notes are on the crystal's structure and ground state.", "r²SCAN+rVV10 puts Cu's and Ag's filled d levels too high, so such a compound's gap is typically 1 to 2 eV too narrow, and can close."], "structure": {"cell": {"a": 6.957, "c": 19.047}, "sites": [["Na", "3a", 0, 0, 0], ["Ag", "3a", 0, 0, 0.1981], ["Ag", "3a", 0, 0, 0.6932], ["Ac", "3a", 0, 0, 0.499], ["Cl", "9b", 0.0238, 0.6765, 0.2665], ["Cl", "9b", 0.0438, 0.3511, 0.7643]], "relaxed_in": "r²SCAN+rVV10", "starting_structure": "a calculated one from the Alexandria database"}, "values": {"r²SCAN_gap_without_the_coupling_eV": 3.04, "r²SCAN_gap_with_the_coupling_eV": 3.0, "valence_top_at": "Γ", "conduction_bottom_at": "Γ", "valence_spin_splitting_meV": 1, "valence_spin_splitting_coefficient_α_eV_Å": 0.05, "conduction_spin_splitting_meV": 0, "conduction_spin_splitting_coefficient_α_eV_Å": "under 0.05"}, "ground_state": {"method": "r²SCAN+rVV10", "program": "dft", "energy_above_hull_meV_per_atom": 87, "magnetic_order": "none"}, "notes_on_the_results": {"notes": ["Without the coupling, neither edge is a threefold level that lies clear of the other bands, so no split-off energy is given.", "Spins at the valence edge: the band's two branches lie 1.2 meV apart. The edge lies 0.011 Å⁻¹ from Γ, where time reversal makes them meet, and under 1 meV higher than the band there. Near Γ they part by 2αk, with a linear coefficient α of 0.05 eV Å in every direction. The spins keep mostly to one axis, along [0 0 1]. Their component along it makes up 100% of their squared length, with each direction of k weighted by its splitting squared. But the spin–orbit field that splits the branches keeps less to one axis than the spins do, since they follow it more fully along some axes than along others. The field's share, which is the largest α² over the sum of α² along α's three principal axes, is 34%, and counts as the overall share. Rashba's pattern makes up 0% of the spins' squared length, with the same weights.", "Spins at the conduction edge: the band's two branches lie within 1 meV of each other. Near Γ they have no splitting that is linear in k, or one with a coefficient under 0.05 eV Å. The fit gives about 0.026, which is too small to be resolved here.", "The remaining notes are on the crystal's structure and ground state.", "The crystal's relaxation began in space group P1 with 10 atoms in the primitive cell, and ended within 0.03 Å of the higher symmetry of space group R3."]}, "run_times": {"this_property": ["r²SCAN single point (10 atoms, 48 k-points): 13 s on 4 vCPUs (AMD EPYC).", "r²SCAN single point (10 atoms, 168 k-points): 10 s on 16 vCPUs (AMD EPYC).", "r²SCAN single point with band energies (10 atoms, 48 k-points, bands at 112 k-points): 11 s on 16 vCPUs (AMD EPYC).", "r²SCAN single point with band energies (10 atoms, 48 k-points, bands at 7 k-points): 15 s on 4 vCPUs (AMD EPYC).", "r²SCAN+SOC single point with band energies (10 atoms, 48 k-points, with a search for the band edges over many further k-points): 3.6 min on 16 vCPUs (AMD EPYC).", "Together these used 65 vCPU-minutes."]}}